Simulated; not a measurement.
{"formula": "BaCaSbF7", "space_group": "P2_1/c", "property": "lattice thermal conductivity", "of": {"temperature_K": 300}, "method": {"name": "the phonons' Boltzmann equation with three-phonon, four-phonon and isotope scattering, and wave-like tunnelling between branches, on forces from r²SCAN", "program": "The DFT code, phono3py 4.13 and FourPhonon 1.3, with our own scripts for the force constants", "known_error": "In our tests near 300 K, some in PBEsol, crystals that were too anharmonic for this method or had imaginary modes came out at 0.3 to 4 times the measured value."}, "notes": ["The crystal is taken as perfectly ordered, and any mixing of its elements on one kind of site, as in a solid solution, would usually lower the conductivity, and greatly if their masses differ widely.", "Wavevectors q are in the reciprocal axes of the conventional cell.", "The values leave out spin–orbit coupling.", "The remaining notes are on the crystal's structure and ground state.", "The gap of a halide in r²SCAN is typically 25 to 35% too narrow, by our tests."], "caution": "Some of these results are doubtful; see the notes after them.", "values": {"conductivity_W_per_m_K": null}, "structure": {"cell": {"a": 5.862, "b": 11.425, "c": 9.491, "beta": 96.08}, "sites": [["Ba", "4e", 0.2456, 0.1449, 0.0346], ["Ca", "4e", 0.2039, 0.5391, 0.1716], ["Sb", "4e", 0.289, 0.6694, 0.7769], ["F", "4e", -0.0035, 0.7152, 0.1963], ["F", "4e", 0.0001, 0.5104, 0.6521], ["F", "4e", 0.1061, 0.5789, 0.9327], ["F", "4e", 0.2781, 0.7106, 0.432], ["F", "4e", 0.3988, 0.1281, 0.5953], ["F", "4e", 0.4634, 0.0236, 0.8515], ["F", "4e", 0.4834, 0.6887, 0.2042]], "relaxed_in": "r²SCAN", "starting_structure": "a calculated one from the Alexandria database"}, "ground_state": {"method": "r²SCAN", "program": "dft", "energy_above_hull_meV_per_atom": 71, "magnetic_order": "none"}, "notes_on_the_results": {"notes": ["The conductivity isn't settled, since at 300 K the calculated widths of its phonons are on average 9.2% of their frequencies, and we trust this perturbation theory only up to 8%. The fitted force constants give no imaginary phonon.", "The solution itself came to 0.82 W/(m K), as a mean over directions. That and the figures below may be far off, and count as no values. In our tests, crystals that were too anharmonic mostly came out at 0.4 to 0.9 times their measured conductivities, but CuI at 4 times. The force constants were fitted to the forces in 70 randomly displaced supercells, with Born charges found by perturbation theory with r²SCAN.", "By direction, the solution came to 0.86 W/(m K) along a, 0.79 along b and 0.78 along c, and its principal values are 0.71, 0.79 and 0.95. The lowest lies 32° from c.", "The heat capacity is 2.36 MJ/(m³ K). In displacements as large as classical thermal motion's, the cubic forces are 21% of the harmonic ones. The strongest bonds set that figure, which says little of a loosely held atom. Over all the modes, most of which carry little heat, the phonons' widths are on average 9.2% of their frequencies. Four-phonon collisions make 16% of the scattering of those that carry the heat.", "Half of the heat is carried by phonons below 36 cm⁻¹, and nine tenths below 262, in a spectrum that reaches 508. Half is carried by free paths of over 2.3 nm, in modes that hold 1.3% of the heat capacity. Half is carried by phonons that are faster than 1.5 km/s, and half by those that live longer than 1.5 ps. These medians follow whichever modes still carry the heat, so more scattering can raise them.", "By frequency, in steps of 50 cm⁻¹ from zero, the shares of the heat are 62, 14, 6, 4, 3, 3, 2 and 2%, with 4% above 400. By branch, counted from the lowest at each wavevector, the first 6 carry 18, 22, 14, 6, 2 and 2%, and the other 114 together 37%.", "These are the 8 modes with the largest shares of the heat on this mesh of 105 wavevectors, each with its number of equivalent wavevectors, its frequency, speed and lifetime, and their joint share: branch 2 at q = (0, 0, 1/5), ×2, 12 cm⁻¹, 2.0 km/s, 13 ps, 3.7%; branch 3 at q = (0, 0, 1/5), ×2, 26 cm⁻¹, 3.5 km/s, 4.1 ps, 3.5%; branch 2 at q = (1/7, 0, −1/5), ×2, 21 cm⁻¹, 2.4 km/s, 7.1 ps, 3.0%; branch 1 at q = (1/7, 0, 0), ×2, 15 cm⁻¹, 2.0 km/s, 8.5 ps, 3.0%; branch 3 at q = (1/7, 0, 0), ×2, 30 cm⁻¹, 3.2 km/s, 3.3 ps, 2.9%; branch 2 at q = (1/7, 0, 0), ×2, 16 cm⁻¹, 2.0 km/s, 6.9 ps, 2.5%; branch 2 at q = (0, 1/3, 1/5), ×4, 26 cm⁻¹, 1.9 km/s, 2.8 ps, 1.8%; branch 2 at q = (1/7, 0, 1/5), ×2, 25 cm⁻¹, 2.1 km/s, 5.6 ps, 1.6%. The modes nearest Γ also stand for the longer waves that the mesh misses, so their shares, and those of the lowest frequencies, depend on the mesh. The four-phonon rates are sampled at random, so the lifetime and share of a mode that is scattered mostly that way can be far off.", "It would be 7% higher without four-phonon scattering, the same with one isotope of each element, and the same by relaxation times, which treat every collision as resisting the flow. Tunnelling between modes gives 68% of it, or 0.56 W/(m K), which is left out of the shares of the heat above. Our own correction for the longest sound waves, which phono3py's mesh samples poorly, gives 4% of the conductivity. In grains of 100 nm, whose walls scatter every phonon, it is 0.80 W/(m K), or 98% as much. That includes 0.56 W/(m K) of tunnelling, which was calculated again with the walls' scattering added to the modes' widths. Of the heat in those grains, tunnelling aside, half is carried below 39 cm⁻¹ and nine tenths below 270, and the lowest three branches carry 51%. With tunnelling, the conductivity within such a grain is 0.84 W/(m K) along a, 0.79 along b and 0.76 along c. Tunnelling isn't calculated again for the mean values without four-phonon scattering and with one isotope of each element, but is held at 0.56 W/(m K).", "By the fitted force constants, the lowest optical mode at Γ is 27 cm⁻¹, with 56% of its kinetic energy on Ba, 22% on F and 14% on Sb; and the lowest mode of the waves that double the cell, at q = (0, 1/2, 0), is 17 cm⁻¹, with 39% of its kinetic energy on Ba, 28% on F and 24% on Sb. Under 40 cm⁻¹ the fit can be off by tens of cm⁻¹, and can hide a weak instability. A mode can be low because its atoms are heavy, so these shares needn't show which atom is held most loosely.", "At 300 K its phonons are strongly damped. Heat then also shifts their frequencies, which is left out, and can change the value by a third or more.", "A separate calculation of its harmonic spectrum, by frozen waves, found no imaginary mode at its own wavevectors."]}, "run_times": {"this_property": ["Drawing of randomly displaced supercells: 6 s on 4 vCPUs (AMD EPYC).", "r²SCAN single point, 74 runs: from 9 s (120 atoms, 2 k-points) to 90 s (200 atoms, 4 k-points) on 16 vCPUs, summing to 44 min.", "r²SCAN DFPT permittivity and Born charges with their ground state (40 atoms, 20 k-points, further k-points of its own for the field's response): 22 s on 16 vCPUs (AMD EPYC).", "phono3py and FourPhonon, phonon Boltzmann transport with three-phonon scattering and randomly sampled four-phonon processes, after a fit of force constants to given forces (40 atoms, 105 three-phonon q-points): 15 min on 16 vCPUs (AMD EPYC).", "Together these used 16 vCPU-hours."]}}